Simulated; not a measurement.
{"formula": "C14H18Ag2I4N2", "space_group": "P-1", "property": "core-level binding energy in X-ray photoemission", "of": {"line": "N 1s"}, "method": {"name": "HSE06 without the valence electrons' spin–orbit coupling, with a core electron taken out of one atom in a supercell of 80 atoms, and the valence electrons relaxed (ΔSCF)", "program": "dft", "known_error": "In our tests without moments, this calculation in HSE06 missed 25 measured lines of B to Ti by 0.45 eV on average, mostly on the low side."}, "notes": ["The hole leaves the supercell charged. The DFT code adds 0.54 eV for its periodic images, with the electrons' permittivity of 3.2 to 3.8 that it gives in r²SCAN.", "Counted from the valence band's top, an energy tells as much of that top as of the atom's charge, and a spectrum that is counted from the Fermi level would lie higher.", "If the valence band's top is mainly of the p states of I, spin–orbit coupling would raise it, and the energy with it, by tenths of an eV.", "The energies are the calculation's own, with no measured line to set their scale. In the supercell, the DFT code's search for a lower state of the electrons was off. Satellites, vibrations and surfaces are left out.", "The remaining notes are on the crystal's structure and ground state.", "r²SCAN+rVV10 puts Cu's and Ag's filled d levels too high, so such a compound's gap is typically 0.6 to 1.1 eV too narrow, and can close.", "With spin–orbit coupling a gap in r²SCAN+rVV10 is usually too narrow, so it needn't be nearer the real one than the gap without."], "structure": {"cell": {"a": 7.229, "b": 8.255, "c": 9.219, "alpha": 90.7, "beta": 92.15, "gamma": 107.62}, "sites": [["Ag", "2i", 0.2429, 0.0056, 0.0051], ["C", "2i", 0.1106, 0.3398, 0.2548], ["C", "2i", 0.1227, 0.3616, 0.4051], ["C", "2i", 0.2257, 0.4662, 0.1705], ["C", "2i", 0.2517, 0.5061, 0.4677], ["C", "2i", 0.3534, 0.6083, 0.2378], ["C", "2i", 0.4219, 0.9231, 0.4672], ["C", "2i", 0.4933, 0.2225, 0.5478], ["N", "2i", 0.3664, 0.6248, 0.3838], ["H", "2i", 0.0136, 0.2248, 0.2041], ["H", "2i", 0.0369, 0.2661, 0.4755], ["H", "2i", 0.2198, 0.4548, 0.0532], ["H", "2i", 0.2703, 0.5313, 0.5841], ["H", "2i", 0.2991, 0.8869, 0.5387], ["H", "2i", 0.3693, 0.9531, 0.3612], ["H", "2i", 0.3667, 0.1879, 0.6151], ["H", "2i", 0.4497, 0.7101, 0.1786], ["H", "2i", 0.451, 0.2578, 0.4408], ["I", "2i", 0.0525, 0.1764, 0.8066], ["I", "2i", 0.4096, 0.7737, 0.8593]], "relaxed_in": "r²SCAN+rVV10", "starting_structure": "a measured one from the Crystallography Open Database"}, "values": {"binding_energy_from_the_valence_band_top_eV": 400.29, "counted_from": "the valence band's top"}, "ground_state": {"method": "r²SCAN+rVV10", "program": "dft", "energy_above_hull_meV_per_atom": 146, "magnetic_order": "none"}, "notes_on_the_results": {"notes": ["The same calculation in plain r²SCAN gives 400.91 eV. Part of that difference is the core's own, and alike in all of the element's crystals."]}, "run_times": {"this_property": ["HSE06 single point (40 atoms, 16 k-points): 37 s on 16 vCPUs (Intel Xeon).", "r²SCAN DFPT permittivity and Born charges with their ground state (40 atoms, 48 k-points, further k-points of its own for the field's response): 27 s on 16 vCPUs (AMD EPYC).", "pydefect, image-charge correction: 2 s on 4 vCPUs (AMD EPYC).", "HSE06 ΔSCF core-level binding energy from a ground state and a spin-polarised core-hole run (80 atoms, 8 k-points): 41 min on 32 vCPUs (Intel Xeon).", "r²SCAN+rVV10 single point (40 atoms, 16 k-points): 11 s on 16 vCPUs (Intel Xeon).", "r²SCAN single point (40 atoms, 16 k-points): 7 s on 16 vCPUs (Intel Xeon).", "r²SCAN ΔSCF core-level binding energy from a ground state and a spin-polarised core-hole run (80 atoms, 8 k-points): 3.1 min on 16 vCPUs (Intel Xeon).", "Together these used 23 vCPU-hours."]}}